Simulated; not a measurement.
{"series": "Ions by the loss of I from GeMeₙI2, in the gas", "what_changes": "the number of Me ligands, n", "about": "These values are gathered from the members' own records, and the series may have further members that aren't given here. A pair of members is compared in the methods that have both. The methods disagree on it if two put it in opposite orders, each by more than any stated margin, and it's otherwise too close to tell if one is within that margin. Signs are counted likewise. A percentage is null where the mean size is within the margin. Agreement between methods doesn't show that they're right.", "quantities": [{"quantity": "the threshold at 0 K of dissociative attachment, with the electron on what is lost, in eV", "methods_and_checks": ["A threshold is the least energy that an electron has to bring for the parts at rest, with no barrier or resonance calculated, and a negative one means that the step gives out energy. Single points in PySCF, in a triple-zeta basis with diffuse functions (quadruple zeta for CCSD(T)), on ωB97X-D3(BJ) structures, with a shared spin–orbit shift and, unless the value is vertical, zero-point energy. A member may never have been made. Each ion has the lowest form that any start reached. Other isomers weren't searched for, and may lie lower. Thresholds of attachment aren't checked against measurements."], "members": [{"member": "e⁻ + GeI2 → GeI + I⁻", "ωB97M-V": -0.37, "PBE0-D3(BJ)": -0.23, "r²SCAN-D4": -0.27, "B2GP-PLYP-D3(BJ)": -0.2, "CCSD(T)": -0.35}, {"member": "e⁻ + GeMeI2 → GeMeI + I⁻", "ωB97M-V": -1.58, "PBE0-D3(BJ)": -1.33, "r²SCAN-D4": -1.32, "B2GP-PLYP-D3(BJ)": -1.38, "CCSD(T)": -1.54}, {"member": "e⁻ + GeMe2I2 → GeMe2I + I⁻", "ωB97M-V": -0.1, "PBE0-D3(BJ)": -0.05, "r²SCAN-D4": -0.16, "B2GP-PLYP-D3(BJ)": 0.04, "CCSD(T)": -0.05}], "agreement": {"margin": 0.05, "all methods": {"on_each_member's_sign": {"agree": 2, "disagree": 0, "too_close_to_tell": 1}, "on_each_pair's_order": {"agree": 3, "disagree": 0}}, "PBE0-D3(BJ) against ωB97M-V": {"on_each_member's_sign": {"agree": 2, "disagree": 0, "too_close_to_tell": 1}, "on_each_pair's_order": {"agree": 3, "disagree": 0}, "mean_difference": 0.147, "mean_absolute_difference_as_percent_of_the_mean_size": 21.5, "mean_absolute_difference_in_changes_between_members_as_percent_of_their_mean_size": 13.5}, "r²SCAN-D4 against ωB97M-V": {"on_each_member's_sign": {"agree": 3, "disagree": 0}, "on_each_pair's_order": {"agree": 3, "disagree": 0}, "mean_difference": 0.1, "mean_absolute_difference_as_percent_of_the_mean_size": 20.5, "mean_absolute_difference_in_changes_between_members_as_percent_of_their_mean_size": 21.6}, "B2GP-PLYP-D3(BJ) against ωB97M-V": {"on_each_member's_sign": {"agree": 2, "disagree": 0, "too_close_to_tell": 1}, "on_each_pair's_order": {"agree": 3, "disagree": 0}, "mean_difference": 0.17, "mean_absolute_difference_as_percent_of_the_mean_size": 24.9, "mean_absolute_difference_in_changes_between_members_as_percent_of_their_mean_size": 4.1}, "CCSD(T) against ωB97M-V": {"on_each_member's_sign": {"agree": 2, "disagree": 0, "too_close_to_tell": 1}, "on_each_pair's_order": {"agree": 3, "disagree": 0}, "mean_difference": 0.0367, "mean_absolute_difference_as_percent_of_the_mean_size": 5.4, "mean_absolute_difference_in_changes_between_members_as_percent_of_their_mean_size": 2.0}}}, {"quantity": "the threshold at 0 K of dissociative ionisation, in eV", "methods_and_checks": ["A threshold is the least energy that an electron has to bring for the parts at rest, with no barrier or resonance calculated, and a negative one means that the step gives out energy. Single points in PySCF, in a triple-zeta basis with diffuse functions (quadruple zeta for CCSD(T)), on ωB97X-D3(BJ) structures, with a shared spin–orbit shift and, unless the value is vertical, zero-point energy. A member may never have been made. Each ion has the lowest form that any start reached. Other isomers weren't searched for, and may lie lower. The check that follows covers only the members that are marked as within it. On 16 measured thresholds of dissociative ionisation (of halomethanes, three hydrides and three carbonyls), ωB97M-V is off by a mean of 0.25 eV (2.1%), which passes the limit of 3% that was set beforehand, as do its trends."], "members": [{"member": "e⁻ + GeI2 → GeI⁺ + I + 2 e⁻", "ωB97M-V": 9.76, "PBE0-D3(BJ)": 9.99, "r²SCAN-D4": 10.03, "B2GP-PLYP-D3(BJ)": 9.86, "CCSD(T)": 9.77}, {"member": "e⁻ + GeMeI2 → GeMeI⁺ + I + 2 e⁻", "ωB97M-V": 9.8, "PBE0-D3(BJ)": 9.96, "r²SCAN-D4": 9.96, "B2GP-PLYP-D3(BJ)": 9.9, "CCSD(T)": 9.87}, {"member": "e⁻ + GeMe2I2 → GeMe2I⁺ + I + 2 e⁻", "ωB97M-V": 9.59, "PBE0-D3(BJ)": 9.69, "r²SCAN-D4": 9.68, "B2GP-PLYP-D3(BJ)": 9.67, "CCSD(T)": 9.66}], "agreement": {"margin": 0.05, "all methods": {"on_each_member's_sign": {"agree": 3, "disagree": 0}, "on_each_pair's_order": {"agree": 2, "disagree": 1}}, "PBE0-D3(BJ) against ωB97M-V": {"on_each_member's_sign": {"agree": 3, "disagree": 0}, "on_each_pair's_order": {"agree": 2, "disagree": 0, "too_close_to_tell": 1}, "mean_difference": 0.163, "mean_absolute_difference_as_percent_of_the_mean_size": 1.7, "mean_absolute_difference_in_changes_between_members_as_percent_of_their_mean_size": 61.9}, "r²SCAN-D4 against ωB97M-V": {"on_each_member's_sign": {"agree": 3, "disagree": 0}, "on_each_pair's_order": {"agree": 2, "disagree": 0, "too_close_to_tell": 1}, "mean_difference": 0.173, "mean_absolute_difference_as_percent_of_the_mean_size": 1.8, "mean_absolute_difference_in_changes_between_members_as_percent_of_their_mean_size": 85.7}, "B2GP-PLYP-D3(BJ) against ωB97M-V": {"on_each_member's_sign": {"agree": 3, "disagree": 0}, "on_each_pair's_order": {"agree": 2, "disagree": 0, "too_close_to_tell": 1}, "mean_difference": 0.0933, "mean_absolute_difference_as_percent_of_the_mean_size": 1.0, "mean_absolute_difference_in_changes_between_members_as_percent_of_their_mean_size": 9.5}, "CCSD(T) against ωB97M-V": {"on_each_member's_sign": {"agree": 3, "disagree": 0}, "on_each_pair's_order": {"agree": 2, "disagree": 0, "too_close_to_tell": 1}, "mean_difference": 0.05, "mean_absolute_difference_as_percent_of_the_mean_size": 0.5, "mean_absolute_difference_in_changes_between_members_as_percent_of_their_mean_size": 28.6}}}, {"quantity": "the threshold at 0 K of dissociative attachment, with the electron on what remains, in eV", "methods_and_checks": ["A threshold is the least energy that an electron has to bring for the parts at rest, with no barrier or resonance calculated, and a negative one means that the step gives out energy. Single points in PySCF, in a triple-zeta basis with diffuse functions (quadruple zeta for CCSD(T)), on ωB97X-D3(BJ) structures, with a shared spin–orbit shift and, unless the value is vertical, zero-point energy. A member may never have been made. Each ion has the lowest form that any start reached. Other isomers weren't searched for, and may lie lower. Thresholds of attachment aren't checked against measurements."], "members": [{"member": "e⁻ + GeI2 → GeI⁻ + I", "ωB97M-V": 1.1, "PBE0-D3(BJ)": 1.22, "r²SCAN-D4": 1.14, "B2GP-PLYP-D3(BJ)": 1.28, "CCSD(T)": 1.07}, {"member": "e⁻ + GeMeI2 → GeMeI⁻ + I", "ωB97M-V": 0.08, "PBE0-D3(BJ)": 0.32, "r²SCAN-D4": 0.3, "B2GP-PLYP-D3(BJ)": 0.29, "CCSD(T)": 0.1}, {"member": "e⁻ + GeMe2I2 → GeMe2I⁻ + I", "ωB97M-V": 0.56, "PBE0-D3(BJ)": 0.81, "r²SCAN-D4": 0.73, "B2GP-PLYP-D3(BJ)": 0.78, "CCSD(T)": 0.61}], "agreement": {"margin": 0.05, "all methods": {"on_each_member's_sign": {"agree": 3, "disagree": 0}, "on_each_pair's_order": {"agree": 3, "disagree": 0}}, "PBE0-D3(BJ) against ωB97M-V": {"on_each_member's_sign": {"agree": 3, "disagree": 0}, "on_each_pair's_order": {"agree": 3, "disagree": 0}, "mean_difference": 0.203, "mean_absolute_difference_as_percent_of_the_mean_size": 35.1, "mean_absolute_difference_in_changes_between_members_as_percent_of_their_mean_size": 12.7}, "r²SCAN-D4 against ωB97M-V": {"on_each_member's_sign": {"agree": 3, "disagree": 0}, "on_each_pair's_order": {"agree": 3, "disagree": 0}, "mean_difference": 0.143, "mean_absolute_difference_as_percent_of_the_mean_size": 24.7, "mean_absolute_difference_in_changes_between_members_as_percent_of_their_mean_size": 17.6}, "B2GP-PLYP-D3(BJ) against ωB97M-V": {"on_each_member's_sign": {"agree": 3, "disagree": 0}, "on_each_pair's_order": {"agree": 3, "disagree": 0}, "mean_difference": 0.203, "mean_absolute_difference_as_percent_of_the_mean_size": 35.1, "mean_absolute_difference_in_changes_between_members_as_percent_of_their_mean_size": 3.9}, "CCSD(T) against ωB97M-V": {"on_each_member's_sign": {"agree": 3, "disagree": 0}, "on_each_pair's_order": {"agree": 3, "disagree": 0}, "mean_difference": 0.0133, "mean_absolute_difference_as_percent_of_the_mean_size": 5.7, "mean_absolute_difference_in_changes_between_members_as_percent_of_their_mean_size": 7.8}}}]}